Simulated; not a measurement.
{"formula": "BaMg2P2", "space_group": "P-3m1", "property": "phonon spectrum", "method": {"name": "harmonic phonons by finite displacements in r²SCAN+rVV10", "program": "The DFT code for the forces and phonopy 4.13 for the interpolation, with our own scripts for the force constants and sums", "known_error": "In our tests of r²SCAN on insulators without moments, the highest optical frequency at Γ, without any longitudinal shift, was typically 1.3% from the measured one (91 crystals) and the entropy at 298 K 1.2% (62), with nine in ten within about 6 and 4%, but one soft polar mode was 30% too low."}, "notes": ["The force constants are from frozen waves at 13 distinct wavevectors, on a superlattice that is at least 17 Å across.", "The LO–TO splitting is from Born charges and ε∞ found by perturbation theory with r²SCAN.", "The optical frequencies at Γ are without the shift of the longitudinal modes.", "The sums over the modes are given whether or not the crystal survives to each temperature, and leave out anharmonicity and thermal expansion.", "An instability between the calculated wavevectors could be missed, as could a weak one to a uniform strain.", "The Debye temperature is that of a Debye spectrum with the same mean frequency, and can lie far from the usual one, which rests on the sound waves.", "The dispersion's lines are in the reciprocal axes of the conventional cell, and run from Γ up to the wave that doubles the primitive cell. A point with * is interpolated, which is least sure for the lowest branches, and can make a real mode imaginary. At ζ = 0 the longitudinal modes have their shift for that direction.", "The remaining notes are on the crystal's structure and ground state.", "The gap in r²SCAN+rVV10 is typically 20 to 30% too narrow, by our tests."], "values": {"has_imaginary_modes": false, "highest_frequency_cm-1": 372, "optical_frequencies_at_gamma_cm-1": [108, 108, 156, 156, 156, 265, 284, 289, 289, 298, 298, 313], "highest_longitudinal_frequency_at_gamma_cm-1": 372, "frequencies_at_zone_boundary_cm-1": {"A": [62, 62, 93, 93, 109, 138, 156, 156, 266, 292, 292, 292, 296, 296, 372], "L": [78, 81, 98, 122, 172, 194, 214, 233, 235, 272, 275, 276, 289, 304, 332], "M": [80, 82, 107, 125, 177, 192, 215, 232, 236, 266, 274, 279, 287, 303, 330]}, "dispersion_cm-1": {"(ζ, 0, 0)": {"ζ = 0": [0, 0, 0, 108, 118, 156, 156, 156, 265, 284, 289, 298, 298, 313, 361], "ζ = 1/8*": [36, 40, 59, 111, 127, 150, 162, 175, 261, 282, 287, 287, 296, 320, 357], "ζ = 1/4": [61, 69, 93, 118, 149, 161, 175, 206, 249, 276, 276, 280, 293, 323, 348], "ζ = 3/8*": [75, 80, 104, 124, 163, 188, 205, 228, 232, 269, 275, 276, 289, 313, 336], "ζ = 1/2": [80, 82, 107, 125, 177, 192, 215, 232, 236, 266, 274, 279, 287, 303, 330]}, "(ζ, ζ, 0)": {"ζ = 0": [0, 0, 0, 108, 118, 156, 156, 156, 265, 284, 289, 298, 298, 313, 361], "ζ = 1/6*": [69, 75, 97, 128, 151, 169, 188, 210, 245, 272, 274, 280, 293, 322, 341], "ζ = 1/4": [82, 86, 102, 145, 170, 208, 211, 224, 229, 264, 267, 278, 294, 313, 321], "ζ = 1/3*": [83, 97, 97, 152, 193, 193, 227, 227, 233, 263, 263, 277, 300, 307, 307], "ζ = 1/2": [80, 82, 107, 125, 177, 192, 215, 232, 236, 266, 274, 279, 287, 303, 330]}, "(0, 0, ζ)": {"ζ = 0": [0, 0, 0, 108, 108, 156, 156, 189, 265, 284, 289, 289, 298, 298, 372], "ζ = 1/8*": [21, 21, 32, 106, 106, 156, 156, 184, 265, 285, 290, 290, 298, 298, 372], "ζ = 1/4": [40, 40, 63, 102, 102, 156, 156, 171, 265, 288, 290, 290, 297, 297, 371], "ζ = 3/8*": [55, 55, 91, 96, 96, 152, 156, 156, 266, 291, 291, 291, 296, 296, 371], "ζ = 1/2": [62, 62, 93, 93, 109, 138, 156, 156, 266, 292, 292, 292, 296, 296, 372]}}, "density_of_states": {"bin_width_cm-1": 20, "percent_of_modes": [0, 0, 1, 6, 11, 4, 4, 5, 6, 5, 7, 9, 2, 16, 11, 6, 5, 2, 1]}, "mean_frequency_cm-1": 209, "mean_frequency_by_element_cm-1": {"Ba": 90, "Mg": 240, "P": 237}, "debye_temperature_of_the_mean_frequency_K": 401, "widest_gap_cm-1": 0, "zero_point_energy_meV_per_atom": 38.8, "vibrational_free_energy_meV_per_atom": {"50 K": 38, "100 K": 36, "200 K": 21, "298 K": -4, "600 K": -123, "1000 K": -339}, "vibrational_entropy_J_per_K_mol_atoms": {"50 K": 2.4, "100 K": 8.3, "200 K": 20.1, "298 K": 28.7, "600 K": 45.3, "1000 K": 57.8}, "isochoric_heat_capacity_J_per_K_mol_atoms": {"50 K": 5.1, "100 K": 12.8, "200 K": 20.4, "298 K": 22.7, "600 K": 24.3, "1000 K": 24.7}, "isochoric_specific_heat_at_298_K_J_per_g_K": 0.457, "mean_on_site_force_constant_N_per_m": {"Ba": 74, "Mg": 90, "P": 110}, "rms_displacement_along_one_axis_at_298_K_Å": {"Ba": 0.091, "Mg": 0.094, "P": 0.084}, "rms_displacement_along_one_axis_at_0_K_Å": {"Ba": 0.039, "Mg": 0.057, "P": 0.051}, "rms_displacement_by_axis_at_298_K_Å": {"Ba": {"c": 0.092, "perpendicular to c": 0.091}, "Mg": {"c": 0.089, "perpendicular to c": 0.096}, "P": {"c": 0.084, "perpendicular to c": 0.085}}}, "structure": {"cell": {"a": 4.354, "c": 7.581}, "sites": [["Ba", "1a", 0, 0, 0], ["Mg", "2d", "1/3", "2/3", 0.3772], ["P", "2d", "1/3", "2/3", 0.7231]], "relaxed_in": "r²SCAN+rVV10", "starting_structure": "a calculated one from the Materials Project"}, "ground_state": {"method": "r²SCAN+rVV10", "program": "dft", "energy_above_hull_meV_per_atom": 0, "magnetic_order": "none"}, "notes_on_the_results": {"notes": ["The zone's boundary is listed only where a wave doubles the cell. The softest mode there has 92% of its kinetic energy on Ba, and moves the atoms mostly perpendicular to c. Ba moves furthest.", "The spectrum has no gap wider than 6 cm⁻¹."]}, "run_times": {"this_property": ["r²SCAN+rVV10 single point, 7 runs (5 atoms, 192 k-points): 7 to 19 s each on 4 vCPUs (AMD EPYC), summing to 93 s.", "r²SCAN+rVV10 single point, 62 runs: from 7 s (10 atoms, 96 k-points) to 17 s (20 atoms, 48 k-points) on 16 vCPUs (AMD EPYC), summing to 12 min.", "r²SCAN DFPT permittivity and Born charges with their ground state (5 atoms, 144 k-points, further k-points of its own for the field's response): 28 s on 4 vCPUs (AMD EPYC).", "phonopy, phonon spectrum and thermal properties from given force constants (5 atoms): 2 s on 4 vCPUs (AMD EPYC).", "phonopy, phonon density of states from given force constants (5 atoms): 2 s on 4 vCPUs (AMD EPYC).", "phonopy, phonon dispersion from given force constants (5 atoms): 2 s on 4 vCPUs (AMD EPYC).", "Together these used 3.3 vCPU-hours."]}}